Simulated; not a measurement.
{"formula": "MnNi6Zn2", "space_group": "Fmmm", "property": "orbital make-up of the electronic states", "method": {"name": "r²SCAN, with Löwdin's projections of the states", "program": "our DFT code", "known_error": "In our tests on 61 crystals, our DFT code and VASP agreed within 0.05 eV on a centre and 1 point on a share nine times in ten, but another choice of orbitals often changes a share by 10 to 60% of itself, and typically moves a centre by 0.1 eV, or by 0.3 for an early metal's d and 0.7 for a metal's p."}, "notes": ["Our DFT code projects the states on free atoms' orbitals, made orthogonal by Löwdin's method, and our own script averages over energy, so counts and shares are approximate.", "A shell's centre is the mean energy of the middle 80% of its filled states, over all its element's atoms, and its marks are the means around their 10% and 90% points. Its count includes its share of the bonds, so a formally empty shell has one too.", "In our tests against measurement (in arXiv:1505.05245 and arXiv:2007.11150), r²SCAN put the d states of Zn and Cd 1.6 to 3.2 eV too high.", "Energies are from the Fermi level, and states are counted down to −12 eV, or −17 for Zn 3d. A shell may have gaps between its marks, so its centre is a mean and needn't be a level. Weight in a distant band can pull a mark far out, and the centre too.", "Densities of states are of both spins, and are converged to about 5%, except beside narrow peaks and in dips. Those at the Fermi level are averaged over about 0.1 eV, so beside a steep edge they take in its tail.", "The rest of the states lies in shells that aren't named, such as most elements' outer s, or in no orbital, as between the atoms. Most metals' empty p shells aren't projected on, so their neighbours' counts and shares take in part of that weight.", "The remaining notes are on the crystal's structure and ground state.", "r²SCAN can give a metal moments that are too large, or that the real one lacks, and can choose the wrong order."], "structure": {"cell": {"a": 3.633, "b": 10.298, "c": 10.9}, "sites": [["Mn", "4a", 0, 0, 0], ["Ni", "8h", 0, 0.3306, 0], ["Ni", "16m", 0, 0.1713, 0.1654], ["Zn", "8i", 0, 0, 0.3319]], "relaxed_in": "r²SCAN", "starting_structure": "a calculated one from the Alexandria database"}, "values": {"filled_shells": {"Mn 3d": {"electrons_per_atom": 5.7, "centre_eV": -2.79, "lower_mark_eV": -4.7, "upper_mark_eV": -1.0}, "Ni 3d": {"electrons_per_atom": 8.9, "centre_eV": -1.97, "lower_mark_eV": -3.7, "upper_mark_eV": -0.6}, "Zn 3d": {"electrons_per_atom": 10.0, "centre_eV": -7.52, "lower_mark_eV": -7.9, "upper_mark_eV": -6.9}}, "states_at_the_fermi_level_per_eV_per_atom": 0.8, "mean_states_per_eV_per_atom_in_ranges_from_the_fermi_level": {"−1.5 to 0 eV": 1.7, "−0.3 to 0 eV": 0.98, "0 to 0.3 eV": 0.61, "0 to 1.5 eV": 0.51}, "shares_at_the_fermi_level_percent": {"Ni 3d": 83, "Mn 3d": 3, "the rest": 14}, "states_at_the_fermi_level_per_eV_per_atom_of_its_element": {"Mn 3d": 0.2, "Ni 3d": 0.99, "Zn 3d": 0.017}}, "ground_state": {"method": "r²SCAN", "program": "our DFT code", "energy_above_hull_meV_per_atom": 71, "magnetic_order": "ferromagnetic"}, "notes_on_the_results": {"notes": ["Within 1.5 eV of the Fermi level the density of states, per eV and atom and averaged over about 0.1 eV, is highest (2.58) at the lower end of that range. Within 1.5 eV of the Fermi level it is lowest (0.38) at +0.75 eV."]}, "run_times": {"this_property": ["Our DFT code, r²SCAN single point with density of states (9 atoms, 11×11×11 k-mesh, 20×20×20 k-mesh for the density of states, spin-polarised): 2.0 min on 16 vCPUs (AMD EPYC)."]}}